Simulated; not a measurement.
{"formula": "Cs2ThBr4F2", "space_group": "C2/m", "property": "refractive index and optical absorption", "method": {"name": "r²SCAN+rVV10 by independent particles, moved to HSE06's gap, without excitons, local fields, phonons or spin–orbit coupling", "program": "dft", "known_error": "In our tests on 54 crystals with direct gaps over 1.2 eV, it missed the refractive index measured below the gap by 3% on average, while Abbe numbers were about a quarter too high, and absorption near the edge was often only half the measured."}, "notes": ["The onsets rest on HSE06's gap, which is too narrow in such halides, and leave out excitons, which lower a real edge and so take back part of that error. In our tests on five, that gap lay from 1.5 eV under the measured edge of absorption to 0.3 above it.", "Coordinates of k are in the reciprocal axes of the conventional cell.", "The remaining notes are on the crystal's structure and ground state.", "The gap of a halide in r²SCAN+rVV10 is typically 25 to 35% too narrow, by our tests."], "caution": "Some of these results are doubtful; see the notes after them.", "values": {"refractive_index_at_long_wavelengths": 1.73, "electronic_permittivity": 2.98, "refractive_index_at_589_nm": 1.76, "refractive_index_at_589_nm_by_polarisation": {"at 50° from c": 1.68, "at 38° from a": 1.79, "along b": 1.79}, "birefringence_at_long_wavelengths": 0.099, "birefringence_at_589_nm": 0.111, "abbe_number": 37, "onset_of_direct_absorption_at_1_per_μm_eV": 5.68, "onset_above_band_gap_eV": 0.36, "onset_of_direct_absorption_at_10_per_μm_eV": 5.87, "direct_absorption_at_589_nm_per_μm": 0, "efficiency_of_an_ideal_solar_cell_0.5_μm_thick_by_direct_absorption_percent": 0.0}, "structure": {"cell": {"a": 12.363, "b": 8.123, "c": 6.105, "beta": 102.32}, "sites": [["Cs", "4i", 0.3325, 0, 0.674], ["Th", "2a", 0, 0, 0], ["Br", "8j", 0.1041, 0.2578, 0.7922], ["F", "4i", 0.1396, 0, 0.277]], "relaxed_in": "r²SCAN+rVV10", "starting_structure": "a calculated one from the Alexandria database"}, "ground_state": {"method": "r²SCAN+rVV10", "program": "dft", "energy_above_hull_meV_per_atom": 66, "magnetic_order": "none"}, "notes_on_the_results": {"notes": ["Every transition is moved up by 0.70 eV, which makes the least direct gap 5.49 eV, as in HSE06. The band gap in HSE06 is 5.32 eV, and without phonons nothing is absorbed between the two.", "The transition across r²SCAN+rVV10's least direct gap, at the zone-boundary point k = (0, 0, 0.5), is forbidden or nearly so: its Kane energy 2|p|²/m is under 0.01 eV. The first transition at that point whose mean Kane energy is 1 eV or more lies 0.67 eV higher.", "Some polarisation reaches 1 per μm at 5.63 eV, and at 5.80 eV all of them do, a spread of 0.17 eV. The first polarisation lies at 36° from c and the last at 50° from c, 86° apart.", "Up to 12 eV, the mean ε₂, smoothed by 0.1 eV, has peaks of 2.1 at 6.1 eV, 2.2 at 7.0 eV, 5.0 at 8.7 eV and 3.7 at 10.2 eV.", "Spin–orbit coupling, which is left out, narrows the least direct gap by 0.07 eV, and may move the onsets by as much."]}, "run_times": {"this_property": ["HSE06 single point with band energies (9 atoms, 3×3×3 k-mesh, bands at 6 k-points): 21 s on 16 vCPUs (Intel Xeon).", "r²SCAN+rVV10 single point with independent-particle optics (9 atoms, 60 k-points, 100 bands, k·p interpolation between the k-points): 82 s on 4 vCPUs (Intel Xeon).", "r²SCAN+rVV10 single point with independent-particle optics (9 atoms, 60 k-points, 1 k-point for the optics, 41 empty bands): 40 s on 4 vCPUs (Intel Xeon).", "Together these used 14 vCPU-minutes."]}}